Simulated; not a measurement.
{"formula": "RuS2", "space_group": "Pa-3", "property": "refractive index and optical absorption", "method": {"name": "r²SCAN by independent particles, moved to HSE06's gap, without excitons, local fields, phonons or spin–orbit coupling", "program": "our DFT code", "known_error": "In our tests on 54 crystals with direct gaps over 1.2 eV, it missed the refractive index measured below the gap by 3% on average, while Abbe numbers were about a quarter too high, and absorption near the edge was often only half the measured."}, "notes": ["The onsets share the error of HSE06's gap. In our tests on 13 compounds of Ru, Rh or Os without moments, to which it gave under 2.3 eV, HSE06's gap was always wider than the measured one, by 0.35 eV on average."], "caution": "Some of these results are doubtful; see the notes after them.", "values": {"refractive_index_at_long_wavelengths": 3.49, "electronic_permittivity": 12.2, "refractive_index_at_589_nm": 3.83, "abbe_number": null, "onset_of_direct_absorption_at_1_per_μm_eV": 2.83, "onset_above_band_gap_eV": 1.1, "onset_of_direct_absorption_at_10_per_μm_eV": 3.21, "direct_absorption_at_589_nm_per_μm": 0, "efficiency_of_an_ideal_solar_cell_0.5_μm_thick_by_direct_absorption_percent": 6.2}, "structure": {"cell": {"a": 5.632}, "sites": [["Ru", "4a", 0, 0, 0], ["S", "8c", 0.3878, 0.3878, 0.3878]], "relaxed_in": "r²SCAN", "starting_structure": "a measured one from the Crystallography Open Database"}, "ground_state": {"method": "r²SCAN", "program": "our DFT code", "energy_above_hull_meV_per_atom": 0, "magnetic_order": "none"}, "notes_on_the_results": {"notes": ["Every transition is moved up by 0.97 eV, which makes the least direct gap 2.12 eV, as in HSE06. The band gap in HSE06 is 1.73 eV, and without phonons nothing is absorbed between the two.", "The transition across r²SCAN's least direct gap, at Γ, is forbidden or nearly so: its Kane energy 2|p|²/m is under 0.01 eV. The first transition at that point whose mean Kane energy is 1 eV or more lies 1.34 eV higher.", "Direct absorption that is under 1 per μm, but can still matter in a thick piece, begins at the least direct gap of 2.12 eV.", "Up to 9 eV, the mean ε₂, smoothed, has a peak of 28 at 4.3 eV.", "The index rises by 0.3178 from 656 to 486 nm, for an Abbe number of 8.9, which doesn't count, since the crystal absorbs at or near those wavelengths.", "Sunlight (AM1.5G) offers 21.7 mA/cm² above the band gap of 1.73 eV, of which a film 500 nm thick on a mirror, with no reflection at its front, absorbs 4.8. With only the radiative loss of a perfect absorber with that gap, a film's efficiency would be 6.2%. That counts only direct absorption. With so indirect a gap a real film also absorbs with a phonon's help, as silicon does, and could be far more efficient.", "The remaining notes are on the crystal's structure and ground state.", "An estimate puts this formula's other structure higher. It rests on a stored DFT result in ABINIT's r²SCAN, shifted by a fit to the scale of our DFT code's r²SCAN. Only the shift depends on a structure that a learned potential relaxed.", "At its size, the gap in r²SCAN is typically 20 to 40% too narrow, by our tests, and can be under half the real one."]}, "run_times": {"this_property": ["Our DFT code, HSE06 single point with band energies (12 atoms, 5×5×5 k-mesh, bands at 3 k-points): 51 s on 16 vCPUs (AMD EPYC).", "Our DFT code, r²SCAN single point with independent-particle optics, 2 runs (12 atoms, 250 k-points): 7 s (1 k-point for the optics, 37 empty bands) and 59 s (58 empty bands) on 4 vCPUs (AMD EPYC).", "Together these used 18 vCPU-minutes."]}}